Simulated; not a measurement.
{"formula": "MgCdTe2", "space_group": "Amm2", "property": "large polarons", "method": {"name": "r²SCAN+rVV10, by Fröhlich's model and Feynman's solution of it, from the band masses, the Born charges and the vibrations at Γ, with the response to a field in r²SCAN", "program": "dft", "known_error": "In our tests on six simple semiconductors and halides, the electrons' coupling lay within 20% of the value that follows from measurements in five (listed by Devreese, arXiv:cond-mat/0004497) and was half of it in CuCl (whose measured phonon we took from memory), and holes, edges of d or f bands and compounds of Pb, Bi or Po weren't tested."}, "notes": ["Spin–orbit coupling is left out. Where an edge is made of the levels of Te, other than s levels, it can change that carrier's mass severalfold, and the other values change with the mass.", "Masses are in electron masses, at the polar phonons' energy from each band edge, and α is the Fröhlich coupling. The model leaves out short-range forces, which can trap a carrier whatever its α.", "The remaining notes are on the crystal's structure and ground state.", "The gap in r²SCAN+rVV10 is typically 20 to 30% too narrow, by our tests.", "With spin–orbit coupling a gap in r²SCAN+rVV10 is usually too narrow, so it needn't be nearer the real one than the gap without."], "caution": "The crystal's structure or ground state is in some doubt; see the notes after the results.", "structure": {"cell": {"a": 4.646, "b": 9.172, "c": 12.755}, "sites": [["Mg", "2a", 0, 0, 0], ["Mg", "2a", 0, 0, 0.2619], ["Cd", "4e", 0.5, 0.246, 0.5106], ["Te", "2b", 0.5, 0, 0.3804], ["Te", "2b", 0.5, 0, 0.8739], ["Te", "4d", 0, 0.2512, 0.1382]], "relaxed_in": "r²SCAN+rVV10", "starting_structure": "a calculated one from the Alexandria database"}, "values": {"electron_frohlich_coupling": 0.556, "electron_polaron_binding_meV": 12, "electron_polaron_mass_m_e": 0.2, "hole_frohlich_coupling": 1.06, "hole_polaron_binding_meV": 24, "hole_polaron_mass_m_e": 0.7, "mean_longitudinal_polar_phonon_meV": 21}, "ground_state": {"method": "r²SCAN+rVV10", "program": "dft", "energy_above_hull_meV_per_atom": 71, "magnetic_order": "none"}, "notes_on_the_results": {"notes": ["ε∞ is 5.93 and ε₀ is 8.50, and 1/ε∞ − 1/ε₀, as a mean over directions, is 0.0505. The longitudinal polar modes that screen most lie between 8 and 34 meV. One mean stands for them only roughly.", "Electrons, at Γ: the conductivity mass is 0.18, and α uses ⟨√m⟩² = 0.18. Summed over the polar modes, α is 0.56, and with a mean phonon of 22 meV the length √(ħ/2mω) is 31.3 Å. The polaron is bound by 12.0 meV, and its mass is 0.20.", "Holes, at Γ: the conductivity mass is 0.53, and α uses ⟨√m⟩² = 0.68. Summed over the polar modes, α is 1.06, and with a mean phonon of 22 meV the length √(ħ/2mω) is 16.0 Å. The polaron is bound by 23.6 meV, and its mass is 0.70. With the band's anisotropy, the coupling adds to the polaron's mass, to first order, as α = 1.56 would in a round band. By direction and band, the masses run from about 0.17 to 2.8 or more, so one mass stands for them only roughly.", "Each band within 0.12 eV of an edge is calculated out to 0.4 Å⁻¹ from it, and interpolated smoothly between the calculated directions. The conductivity mass is from the carriers' mean squared speed in those bands, by Boltzmann's weights. Their kT is set to two fifths of the phonons' energy, so that a parabolic band's current would be carried at that energy.", "For the coupling and the range of masses, a band is taken as a parabola in each direction, which understates α and the polaron's mass where it flattens further out. Where it doesn't reach the phonons' energy, the parabola is fitted where it comes nearest to that, and is rough. In the coupling, a split-off band counts by its Boltzmann factor at 300 K, or is left out if it's over 0.04 eV away and flat in some direction. A polaron's mass is the conductivity mass times the factor that Feynman's whole solution gives for the ellipsoid that best fits its band.", "The remaining notes are on the crystal's structure and ground state.", "Another structure of this formula, one from the Materials Project in space group R3m, lies 68 meV per atom below the crystal."]}, "run_times": {"this_property": ["r²SCAN+rVV10 finite-difference Γ-point phonons with their ground state (8 atoms, 54 k-points): 60 s on 16 vCPUs (AMD EPYC).", "r²SCAN DFPT permittivity and Born charges with their ground state (8 atoms, 54 k-points, further k-points of its own for the field's response): 40 s on 16 vCPUs (AMD EPYC).", "r²SCAN+rVV10 single point with band energies, 2 runs (8 atoms, 32 k-points): 10 s (bands at 1 k-point) and 24 s (bands at 56 k-points) on 4 vCPUs (AMD EPYC).", "Together these used 29 vCPU-minutes."]}}